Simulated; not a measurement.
{"formula": "SrYGa4", "space_group": "I-4m2", "property": "Bader charges", "method": {"name": "r²SCAN, with Bader's analysis of the density", "program": "our DFT code", "known_error": "In our tests on over 100 crystals, our DFT code's and VASP's mean charges of an element differed by 0.01 e in the median, and by about 0.3 e at most, in perchlorates, where our DFT code's match a calculation with all the electrons."}, "notes": ["Sites are numbered by element in the order of the structure's list, and are given only where an element's atoms differ by 0.05 e or more.", "A Bader charge is not an oxidation state: in a salt it's usually smaller, and in an alloy it also counts how the atoms share the space.", "Our own script averages the atoms' charges, and gives any maximum of the density on a bond between two like atoms of a non-metal or metalloid to those atoms.", "Electrons between the atoms, as in an electride, count as an atom's unless the density has a maximum there."], "values": {"mean_charges_e": {"Sr": 1.34, "Y": 1.66, "Ga": -0.75}, "charges_of_unlike_sites_e": {"Ga1": -0.72, "Ga2": -0.78}, "mean_basin_volumes_Å3": {"Sr": 18.9, "Y": 18.1, "Ga": 24.9}}, "structure": {"cell": {"a": 4.266, "c": 15.011}, "sites": [["Sr", "2a", 0, 0, 0], ["Y", "2c", 0, 0.5, 0.25], ["Ga", "4e", 0, 0, 0.4139], ["Ga", "4f", 0, 0.5, 0.6694]], "relaxed_in": "r²SCAN", "starting_structure": "a calculated one from the Alexandria database"}, "ground_state": {"method": "r²SCAN", "program": "our DFT code", "energy_above_hull_meV_per_atom": 67, "magnetic_order": "none"}, "run_times": {"this_property": ["Our DFT code, r²SCAN single point with Bader charges (6 atoms, 800 k-points): 33 s on 4 vCPUs (Intel Xeon)."]}}